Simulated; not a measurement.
{"molecule": "V(iPr)Cl3", "what": "The cross section and rate for the ionisation of trichloro(isopropyl)vanadium by electrons, with its polarisability, in the gas", "formula": "C3H7Cl3V", "ligands": {"iPr": "isopropyl"}, "about": "Each species is calculated as one molecule in vacuum, in its lowest form found. Molecules are chosen to fill series, and some have never been made.", "series": ["The ions of M(iPr)Cl3, in the gas", "The ions of VCl3X, in the gas"], "method": {"structure": "The lowest form found of the neutral, a doublet, from starts that the learned potential OrbMol-v2 proposed. It was relaxed in ωB97X-D3(BJ), in PySCF.", "cross_section": "The binary-encounter-Bethe (BEB) model of Kim and Rudd (Phys. Rev. A 50, 3954), a formula with no fitted constant, on the binding and kinetic energies of Hartree–Fock orbitals from PySCF 2.15.1. Those are in def2-TZVP. The level with the largest share (38%) of the orbital that ωB97X-D3(BJ)'s ion lacks is moved to ωB97M-V's vertical ionisation energy, as is any that lies above that, and the others keep Hartree–Fock's energies, which are often too deep. The rates depend strongly on those levels, so they're rougher than the peak. It's the total over all the ions that a collision gives, but leaves out excitation followed by autoionisation. Orbitals of like energies are listed together. Atoms beyond Ne have that basis uncontracted, and SBKJC core potentials, after Huo and Kim (Chem. Phys. Lett. 319, 576). Ionisation from those cores is left out.", "on_G₀W₀'s_levels": "The same sum, on ωB97X-D3(BJ)'s orbitals in that basis, with their binding energies from PySCF's G₀W₀ (density-fitted, by analytic continuation), and with no level moved. Each estimates a band of the photoelectron spectrum, without spin–orbit coupling, though beyond about 20 eV a real band often breaks up into satellites. Levels that DFT puts deeper than 40 eV only keep DFT's energies, and are marked so. A level's make-up is Löwdin's, in the free atoms' orbitals. Each spin has levels of its own, which only roughly stand for the ion's multiplets.", "dipole_and_polarisability": "ωB97M-V without its VV10 term, in PySCF, with all electrons in x2c-TZVPPall and diffuse functions. The polarisability is the electronic part alone, from the dipole in small static fields."}, "checks_against_measurements": ["On 1 measured peak cross section of a transition metal's compound, BEB on Hartree–Fock's levels is off by 0.30 Å² (2.0%), but that is too few to judge. BEB on G₀W₀'s levels is off by 9.7%.", "The rates, and the cross sections away from the peak, aren't checked.", "On 23 measured first photoelectron bands of transition metals' compounds (mostly closed shells), G₀W₀ is off by a mean of 0.25 eV (2.6%) and at most 0.7 eV, which passes the limit of 5% that was set beforehand. Their deeper levels aren't checked.", "On 16 measured polarisabilities (of hydrides, halides, three metallocenes and OsO4), ωB97M-V is off by a mean of 0.31 Å³ (3.6%), which passes the limit of 6% that was set beforehand, as do its trends. It had no case like this one, so this counts as unchecked."], "doubts": ["Some of these results are doubtful; see the notes after them."], "vertical_ionisation_energy_eV": {"ωB97M-V": 8.81, "PBE0-D3(BJ)": 8.61, "r²SCAN-D4": 8.12, "B2GP-PLYP-D3(BJ)": 7.83, "CCSD(T)": 8.34}, "Hartree–Fock_orbitals_[binding_eV,kinetic_eV,electrons]": [[11.8, 25.1, 2], [11.8, 41.2, 1, "moved to the ionisation energy"], [11.9, 40.2, 1], [12.3, 24.4, 2], [12.7, 24.5, 3], [13.0, 23.1, 2], [13.0, 27.6, 1], [13.2, 33.7, 1], [13.7, 31.5, 4], [14.1, 29.4, 1], [14.4, 25.3, 1], [14.8, 32.3, 3], [15.0, 29.9, 1], [15.9, 27.0, 2], [16.2, 75.6, 1], [16.3, 50.8, 1], [16.9, 29.2, 1], [17.3, 42.3, 1], [17.6, 93.4, 1], [18.1, 27.3, 1], [18.3, 31.4, 1], [18.7, 25.9, 1], [22.5, 34.9, 1], [23.6, 35.4, 1], [26.8, 35.3, 2], [29.0, 16.4, 6], [30.0, 33.3, 1], [30.9, 36.1, 1], [55.7, 74.0, 2], [56.9, 74.4, 1], [60.6, 75.1, 2], [61.5, 75.3, 1], [89.3, 41.1, 1], [93.2, 41.3, 1], [307.0, 435.9, 6]], "BEB_cross_section_Å²": {"10 eV": 0.0906, "12 eV": 0.262, "15 eV": 1.95, "20 eV": 6.35, "30 eV": 12.7, "50 eV": 18.1, "70 eV": 19.3, "100 eV": 18.9, "200 eV": 15.1, "500 eV": 8.87, "1000 eV": 5.38}, "its_peak": {"eV": 76, "Å²": 19.3}, "BEB_rate_coefficient_for_Maxwellian_electrons_m³_per_s": {"kT = 2 eV": {"value": 3.1e-16, "with_the_methods'_highest_and_lowest_ionisation_energies": [3.1e-16, 4.1e-16]}, "kT = 3 eV": {"value": 2.9e-15, "with_the_methods'_highest_and_lowest_ionisation_energies": [2.9e-15, 3.3e-15]}, "kT = 5 eV": {"value": 2.2e-14, "with_the_methods'_highest_and_lowest_ionisation_energies": [2.2e-14, 2.3e-14]}, "kT = 10 eV": {"value": 1.2e-13, "with_the_methods'_highest_and_lowest_ionisation_energies": [1.2e-13, 1.3e-13]}}, "on_G₀W₀'s_levels": {"G₀W₀_levels_[binding_eV,kinetic_eV,electrons,make-up]": [[9.2, 93.1, 1, "50% Cl 3p, 45% V 3d"], [10.1, 51.9, 1, "47% C 2p, 21% V 3d"], [10.2, 58.0, 1, "38% C 2p, 26% V 3d"], [11.4, 24.7, 2, "99% Cl 3p"], [11.9, 25.9, 3, "90% Cl 3p"], [11.9, 28.2, 1, "90% Cl 3p"], [12.3, 26.2, 3, "88% Cl 3p"], [12.5, 28.2, 2, "80% Cl 3p"], [12.8, 36.4, 1, "43% C 2p, 35% Cl 3p"], [13.0, 36.9, 4, "60% Cl 3p"], [13.0, 51.9, 1, "49% Cl 3p, 37% V 3d"], [13.1, 31.5, 3, "50% C 2p, 27% H 1s"], [13.5, 30.2, 1, "81% Cl 3p"], [13.5, 34.7, 1, "77% Cl 3p"], [14.4, 27.6, 2, "57% C 2p, 36% H 1s"], [14.8, 34.3, 1, "63% C 2p, 21% H 1s"], [14.9, 29.2, 1, "69% C 2p, 24% H 1s"], [15.7, 26.2, 2, "66% C 2p, 25% H 1s"], [16.2, 26.6, 2, "66% C 2p, 24% H 1s"], [19.8, 35.5, 2, "32% H 1s, 32% C 2s"], [23.0, 36.1, 2, "48% C 2s, 32% H 1s"], [24.5, 16.8, 2, "94% Cl 3s"], [24.9, 21.2, 3, "67% Cl 3s"], [24.9, 25.9, 2, "52% Cl 3s, 30% C 2s"], [25.3, 21.2, 1, "57% Cl 3s, 20% C 2s"], [49.7, 73.8, 2, "98% V 3p", "DFT's"], [51.4, 74.4, 4, "99% V 3p", "DFT's"], [78.5, 40.9, 2, "97% V 3s", "DFT's"], [280.3, 435.5, 6, "99% C 1s", "DFT's"]], "BEB_cross_section_Å²": {"10 eV": 0.028, "12 eV": 0.361, "15 eV": 2.94, "20 eV": 8.24, "30 eV": 15.5, "50 eV": 21.3, "70 eV": 22.4, "100 eV": 21.8, "200 eV": 17.2, "500 eV": 10.0, "1000 eV": 6.07}, "its_peak": {"eV": 72, "Å²": 22.5}, "BEB_rate_coefficient_for_Maxwellian_electrons_m³_per_s": {"kT = 2 eV": 4.1e-16, "kT = 3 eV": 3.9e-15, "kT = 5 eV": 2.8e-14, "kT = 10 eV": 1.5e-13}, "agreement": "Its first level, at 9.23 eV, is 5% above ωB97M-V's vertical ionisation energy. Its peak is 16% above that on Hartree–Fock's levels, and its rate at kT = 3 eV is 34% above theirs."}, "in_ωB97M-V": {"dipole_moment_D": 3.01, "mean_polarisability_Å³": 17.9}, "atoms_in_ωB97X-D3(BJ)_Å": "V 0.000 0.000 0.000; C 1.798 0.926 -2.111; C 0.947 -0.265 -1.698; C 1.637 -1.616 -1.809; H 2.720 0.965 -1.510; H 2.090 0.832 -3.171; H 1.267 1.882 -1.992; H -0.033 -0.266 -2.235; H 2.551 -1.631 -1.196; H 1.931 -1.803 -2.857; H 0.990 -2.444 -1.487; Cl -1.329 -1.675 0.259; Cl -1.122 1.831 -0.170; Cl 1.688 0.060 1.310", "notes_on_the_results": {"doubts": ["ωB97M-V is 0.48 eV from CCSD(T) for the vertical ionisation energy, so the main value is unsure.", "CCSD(T) is unsure, since its triples move it by 0.86 eV for the vertical ionisation energy.", "In the reference determinant of B2GP-PLYP-D3(BJ), V(iPr)Cl3 is a mixture of spins (⟨S²⟩ is 1.06, against 0.75 for a pure doublet), which makes B2GP-PLYP-D3(BJ) less sure."]}, "run_times": ["ωB97X-D3(BJ) relaxations of a neutral species, with its vibrations, and its single points in four functionals and with spin–orbit coupling, and its ions at that structure, its Hartree–Fock orbitals and its dipole in small fields, in PySCF (14 atoms): 2,063 s on 8 vCPUs (AMD EPYC).", "ωB97X-D3(BJ) single points of a neutral and its cation, with the neutral's Hartree–Fock orbitals and G0W0 levels, in PySCF (14 atoms): 329 s on 8 vCPUs (AMD EPYC)."]}